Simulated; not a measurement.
{"formula": "NaTlOsF6", "space_group": "P312", "property": "magnetic ground state among collinear orders", "method": {"name": "r²SCAN", "program": "dft", "known_error": "On insulators without a U in our tests, it told rightly whether a magnet has a net moment or is an antiferromagnet in 124 of 135, missed measured ordered moments by 0.4 μB on average, and gave an order to 9 of 22 that really have none. Its competing phases and elements may have used any of our builds. Put on one zero, their energies agreed within 0.13 meV per atom in nine of ten, but about one magnetic run in fifty ended in another state."}, "notes": ["The moments are spins alone, and a site's is that within a sphere whose radius is about 0.4 of its atom's shortest bond. That holds only a third to three quarters of a 4d or 5d ion's spin.", "The values with spin–orbit coupling rest on a further run, with no atom moved and the spins started along c. All the others leave it out.", "The magnetic orders were compared without spin–orbit coupling, which is strong on Os, and can change which is lowest."], "caution": "Some of these results are doubtful; see the notes after them.", "structure": {"cell": {"a": 5.754, "c": 5.74}, "sites": [["Na", "1a", 0, 0, 0], ["Tl", "1d", "1/3", "2/3", 0.5], ["Os", "1e", "2/3", "1/3", 0], ["F", "6l", 0.3775, 0.0566, 0.8118]], "relaxed_in": "r²SCAN", "starting_structure": "a calculated one from the Alexandria database"}, "values": {"magnetic_order": "ferromagnetic", "kind_of_order_is_decided_in_this_method": false, "net_moment_μB_per_formula_unit": 2.0, "magnetisation_T": 0.14, "site_moments_μB": {"Os": 1.0, "F": [0.1, 0.04]}, "with_spin_orbit": {"sizes_of_spin_moments_μB": {"Os": 0.94}, "net_spin_moment_μB_per_formula_unit": 1.88}, "without_it_on_the_same_k_points": {"sizes_of_spin_moments_μB": {"Os": 1.0}, "net_spin_moment_μB_per_formula_unit": 2.0}, "list_of_orders_from_another_structure_or_filling": [{"order": "spins opposed in none of the Os–Os pairs at 5.69 Å, all at 5.74 Å and none at 5.79 Å", "energy_meV_per_magnetic_atom": -0.2}, {"order": "spins opposed in all of the Os–Os pairs at 5.69 Å, none at 5.74 Å and half at 5.79 Å", "energy_meV_per_magnetic_atom": -0.1}, {"order": "spins opposed in all of the Os–Os pairs at 5.69 Å, all at 5.74 Å and half at 5.79 Å", "energy_meV_per_magnetic_atom": -0.1}, {"order": "parallel spins", "energy_meV_per_magnetic_atom": 0}]}, "ground_state": {"method": "r²SCAN", "program": "dft", "energy_above_hull_meV_per_atom": 47}, "notes_on_the_results": {"notes": ["By their coarse meshes of k-points, the list's energies can be several meV off.", "The runs in the list of orders had another structure, spin state or filling of the orbitals than the ground state, so their energies don't measure the coupling of its spins.", "The lowest orders that were compared lie within 1 meV per magnetic atom of each other, so in this method the crystal would order only below about 10 K, if at all, unless other pairs of spins couple more strongly.", "The magnetic order is undecided, since the lowest states are too close to rank with confidence. One of them has opposed spins and no net moment, and the values are for another.", "No state is clearly lower than this one, of those found from 13 collinear starts. The list's distances and energies, per Os, are from rougher runs with fewer k-points, on one structure close to the final one. With the two compared states relaxed and with the full k-points, the best other state lies 0.2 meV per Os lower. That is so slight that parallel spins are shown by convention. The gap depends on the order: in r²SCAN and on the same k-points, another state, with opposed spins and no net moment, has a gap that is 0.07 eV wider. The list leaves out further states, from 0.0 up.", "Parallel spins gain 178 meV per Os on leaving the crystal's symmetry, under which the electrons share a degenerate level's orbitals equally. That comes from filling some of those orbitals rather than others, together with the distortion, and mostly from the filling if the atoms hardly move.", "A distortion to a lower symmetry strains the crystal by up to 1.2% and shifts atoms by up to 0.08 Å, which is averaged out in the structure that is given. Before that averaging, Os has 6 F (2 at 1.92, 2 at 1.97 and 2 at 1.98 Å).", "Without a U, the gap in r²SCAN of a compound with moments on an open d shell can be several times too narrow."]}}